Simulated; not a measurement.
{"formula": "MgIn2F8", "space_group": "C2/m", "property": "infrared spectrum", "method": {"name": "r²SCAN, from the harmonic vibrations at Γ and the Born charges", "program": "dft", "known_error": "In our tests of r²SCAN on 200 measured infrared and Raman lines of 41 crystals, half of the frequencies were within 1.6% and nine in ten within 7%, soft ones worst, but no intensity was compared with a measurement."}, "notes": ["By symmetry, the optical modes are 9Ag + 6Bg, seen in Raman spectra alone; and 6Au + 9Bu, seen in infrared spectra alone.", "Only a few kinds of bond are examined in naming a mode's motion, so it may also stretch others.", "The lines are at their harmonic, transverse frequencies. Stability away from Γ wasn't calculated. Intensities are areas, averaged over directions and for a mole of the formula as it's written. A relative one has the largest as 100, and is null where symmetry forbids the line. Brackets give the direction of the field that is absorbed. Only the main shares of the kinetic energy are given.", "The remaining notes are on the crystal's structure and ground state.", "The gap of a halide in r²SCAN is typically 25 to 35% too narrow, by our tests."], "structure": {"cell": {"a": 8.786, "b": 6.647, "c": 4.844, "beta": 106.1}, "sites": [["Mg", "2a", 0, 0, 0], ["In", "4i", 0.3212, 0, 0.5779], ["F", "4i", 0.1472, 0, 0.7768], ["F", "4i", 0.4294, 0, 0.2357], ["F", "8j", 0.1439, 0.1943, 0.2746]], "relaxed_in": "r²SCAN", "starting_structure": "a calculated one from the Alexandria database"}, "values": {"infrared_active_lines": 15, "strongest_line_cm-1": 401, "its_intensity_km_per_mol": 558, "total_intensity_km_per_mol": 2692, "highest_polar_longitudinal_frequency_cm-1": 691, "lines": [{"frequency_cm-1": 94, "symmetry": "Ag", "relative_intensity": null, "raman_active": true, "kinetic_energy": "F 99%"}, {"frequency_cm-1": 100, "symmetry": "Bg", "relative_intensity": null, "raman_active": true, "kinetic_energy": "F 100%"}, {"frequency_cm-1": 104, "symmetry": "Au (∥ b)", "relative_intensity": 2, "raman_active": false, "kinetic_energy": "F 95%"}, {"frequency_cm-1": 115, "symmetry": "Ag", "relative_intensity": null, "raman_active": true, "kinetic_energy": "In 95%"}, {"frequency_cm-1": 137, "symmetry": "Bg", "relative_intensity": null, "raman_active": true, "kinetic_energy": "F 95%"}, {"frequency_cm-1": 163, "symmetry": "Bu (⊥ b)", "relative_intensity": 34, "raman_active": false, "kinetic_energy": "F 84%, In 15%"}, {"frequency_cm-1": 169, "symmetry": "Au (∥ b)", "relative_intensity": 58, "raman_active": false, "kinetic_energy": "F 77%, In 21%"}, {"frequency_cm-1": 206, "symmetry": "Bg", "relative_intensity": null, "raman_active": true, "kinetic_energy": "In 65%, F 35%"}, {"frequency_cm-1": 209, "symmetry": "Ag", "relative_intensity": null, "raman_active": true, "kinetic_energy": "In 88%"}, {"frequency_cm-1": 232, "symmetry": "Bu (⊥ b)", "relative_intensity": 35, "raman_active": false, "kinetic_energy": "F 81%, In 19%"}, {"frequency_cm-1": 239, "symmetry": "Au (∥ b)", "relative_intensity": 0, "raman_active": false, "kinetic_energy": "F 95%"}, {"frequency_cm-1": 244, "symmetry": "Bg", "relative_intensity": null, "raman_active": true, "kinetic_energy": "F 78%, In 22%"}, {"frequency_cm-1": 248, "symmetry": "Ag", "relative_intensity": null, "raman_active": true, "kinetic_energy": "F 99%"}, {"frequency_cm-1": 261, "symmetry": "Bu (⊥ b)", "relative_intensity": 20, "raman_active": false, "kinetic_energy": "F 86%", "motion": "stretches In–F"}, {"frequency_cm-1": 270, "symmetry": "Au (∥ b)", "relative_intensity": 0, "raman_active": false, "kinetic_energy": "Mg 71%, F 16%"}, {"frequency_cm-1": 292, "symmetry": "Bg", "relative_intensity": null, "raman_active": true, "kinetic_energy": "F 96%", "motion": "stretches In–F"}, {"frequency_cm-1": 310, "symmetry": "Ag", "relative_intensity": null, "raman_active": true, "kinetic_energy": "F 100%", "motion": "stretches In–F"}, {"frequency_cm-1": 312, "symmetry": "Au (∥ b)", "relative_intensity": 2, "raman_active": false, "kinetic_energy": "F 98%"}, {"frequency_cm-1": 318, "symmetry": "Bu (⊥ b)", "relative_intensity": 67, "raman_active": false, "kinetic_energy": "F 81%, In 19%", "motion": "stretches In–F"}, {"frequency_cm-1": 339, "symmetry": "Bu (⊥ b)", "relative_intensity": 23, "raman_active": false, "kinetic_energy": "Mg 51%, F 42%"}, {"frequency_cm-1": 362, "symmetry": "Bu (⊥ b)", "relative_intensity": 19, "raman_active": false, "kinetic_energy": "Mg 68%, F 25%", "motion": "stretches Mg–F"}, {"frequency_cm-1": 401, "symmetry": "Au (∥ b)", "relative_intensity": 100, "raman_active": false, "kinetic_energy": "F 81%", "motion": "stretches In–F and Mg–F"}, {"frequency_cm-1": 406, "symmetry": "Ag", "relative_intensity": null, "raman_active": true, "kinetic_energy": "F 97%", "motion": "stretches In–F"}, {"frequency_cm-1": 406, "symmetry": "Bu (⊥ b)", "relative_intensity": 16, "raman_active": false, "kinetic_energy": "F 56%, Mg 36%", "motion": "stretches Mg–F and In–F"}, {"frequency_cm-1": 426, "symmetry": "Ag", "relative_intensity": null, "raman_active": true, "kinetic_energy": "F 98%", "motion": "stretches In–F"}, {"frequency_cm-1": 430, "symmetry": "Bg", "relative_intensity": null, "raman_active": true, "kinetic_energy": "F 96%", "motion": "stretches In–F and Mg–F"}, {"frequency_cm-1": 462, "symmetry": "Ag", "relative_intensity": null, "raman_active": true, "kinetic_energy": "F 96%", "motion": "stretches In–F"}, {"frequency_cm-1": 487, "symmetry": "Bu (⊥ b)", "relative_intensity": 27, "raman_active": false, "kinetic_energy": "F 95%", "motion": "stretches In–F"}, {"frequency_cm-1": 596, "symmetry": "Ag", "relative_intensity": null, "raman_active": true, "kinetic_energy": "F 95%", "motion": "stretches In–F"}, {"frequency_cm-1": 621, "symmetry": "Bu (⊥ b)", "relative_intensity": 79, "raman_active": false, "kinetic_energy": "F 77%, Mg 21%", "motion": "stretches Mg–F and In–F"}]}, "ground_state": {"method": "r²SCAN", "program": "dft", "energy_above_hull_meV_per_atom": 22, "magnetic_order": "none"}, "notes_on_the_results": {"notes": ["The Born charges, as means over directions and each element's atoms, are 2.20 for Mg, 3.23 for In and −1.08 for F. A line's dipole needn't follow from the mean Born charges, since their principal values run from −1.55 to −0.70 for F."]}, "run_times": {"this_property": ["r²SCAN DFPT Γ-point phonons, permittivity and Born charges with their ground state (11 atoms, 64 k-points, further k-points of its own for the field's response): 23 s on 16 vCPUs (Intel Xeon)."]}}